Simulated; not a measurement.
{"formula": "ScGaCr2O6", "space_group": "R3", "property": "band gap", "method": {"name": "HSE06, without phonons or spin–orbit coupling", "program": "dft", "known_error": "In our tests on 44 magnetic insulators of 3d metals, HSE06 missed the measured gap, mostly an edge of absorption, by 0.7 eV on average, and was usually too wide."}, "notes": ["Excitations within a partly filled d shell can absorb light far below this gap.", "Coordinates of k are in the reciprocal axes of the conventional cell.", "The remaining notes are on the crystal's structure and ground state.", "r²SCAN+U can choose the wrong magnetic order, or give one to a crystal that really has none."], "structure": {"cell": {"a": 5.079, "c": 13.655}, "sites": [["Sc", "3a", 0, 0, 0], ["Ga", "3a", 0, 0, 0.4956], ["Cr", "3a", 0, 0, 0.291], ["Cr", "3a", 0, 0, 0.7926], ["O", "9b", 0.0033, 0.3103, 0.8868], ["O", "9b", 0.0204, 0.7155, 0.39]], "relaxed_in": "r²SCAN+U (U = 1 eV on Cr)", "starting_structure": "a calculated one from the Alexandria database"}, "values": {"band_gap_eV": 4.33, "gap_type": "direct", "valence_top_at": "zone-boundary point k = (0, 0.5, 1)", "conduction_bottom_at": "zone-boundary point k = (0, 0.5, 1)", "least_direct_gap_eV": 4.33, "sizes_of_the_largest_moments_within_atomic_spheres_μB": {"Cr": 2.48}}, "ground_state": {"method": "r²SCAN+U", "program": "dft", "energy_above_hull_meV_per_atom": 38, "band_gap_eV": 2.84, "magnetic_order": "ferromagnetic"}, "notes_on_the_results": {"notes": ["Both edges belong to the majority spin."]}, "run_times": {"this_property": ["HSE06 single point with band energies (10 atoms, 4×4×4 k-mesh, bands at 2 k-points, spin-polarised): 29 s on 16 vCPUs (AMD EPYC)."]}}